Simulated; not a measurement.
{"formula": "Cs2SiP2", "space_group": "Ibam", "property": "Seebeck coefficient against doping and temperature", "of": {"carriers": "electrons"}, "method": {"name": "Boltzmann equation at a constant relaxation time, on HSE06's bands with spin–orbit coupling, as our own script fitted them to its levels and r²SCAN's", "program": "The DFT code and BoltzTraP2 26.3.1", "known_error": "In our only tests with gaps over 1 eV in r²SCAN, on three oxides and TiCoSb, whose gaps reach 2.2 eV, it fell short of all 14 measured coefficients, typically by a third."}, "notes": ["BoltzTraP2 interpolated the bands from 339 k-points that symmetry leaves distinct, and misses further points near the edges by about 1 meV.", "Each mass is that of one parabolic band with as many electrons and the same conductivity or Seebeck coefficient.", "The values without an axis are for grains of all orientations side by side.", "While one sign of carrier conducts, the coefficient depends on how the relaxation time changes with energy, and not on its length. The second set of values has scattering in proportion to the density of states, which in doped crystals missed measurements by more, nearly always falling short, and sometimes had the wrong sign.", "The highest power factor is sought among the dopings of 10¹⁷ to 10²¹ per cm³ that give the coefficient the carriers' own sign, and leave the Fermi level within 0.5 eV of the gap.", "Doping only moves the Fermi level in the static crystal's bands, which is crude at 10²¹ per cm³. Phonon drag and polarons are left out, and whether the crystal can be so doped or so heated isn't calculated.", "The remaining notes are on the crystal's structure and ground state.", "The gap in r²SCAN+rVV10 is typically 20 to 30% too narrow, by our tests."], "values": {"net_doping_per_cm3": [1e+18, 1e+19, 1e+20, 1e+21], "seebeck_coefficient_microvolt_per_K": {"300 K": [-605, -407, -216, -70], "600 K": [-692, -494, -298, -118], "900 K": [-736, -538, -340, -151]}, "seebeck_coefficient_with_scattering_by_density_of_states_microvolt_per_K": {"300 K": [-548, -351, -164, -41], "600 K": [-640, -442, -248, -89], "900 K": [-695, -497, -301, -124]}, "seebeck_coefficient_by_axis_microvolt_per_K": {"a": {"300 K": [-594, -396, -204, -57], "600 K": [-675, -477, -281, -105], "900 K": [-722, -524, -327, -141]}, "b": {"300 K": [-595, -397, -205, -54], "600 K": [-672, -474, -277, -94], "900 K": [-713, -514, -317, -126]}, "c": {"300 K": [-620, -422, -231, -85], "600 K": [-712, -514, -318, -134], "900 K": [-754, -555, -358, -164]}}, "conductivity_over_relaxation_time_1e18_per_ohm_m_s": {"300 K": [0.042, 0.42, 4.1, 33], "600 K": [0.036, 0.36, 3.5, 30], "900 K": [0.031, 0.31, 3.1, 27]}, "conductivity_over_relaxation_time_by_axis_1e18_per_ohm_m_s": {"a": {"300 K": [0.039, 0.39, 3.8, 25], "600 K": [0.03, 0.3, 2.9, 22], "900 K": [0.024, 0.24, 2.4, 20]}, "b": {"300 K": [0.036, 0.35, 3.4, 23], "600 K": [0.027, 0.27, 2.6, 20], "900 K": [0.021, 0.21, 2.1, 17]}, "c": {"300 K": [0.051, 0.51, 5.2, 51], "600 K": [0.051, 0.51, 5.1, 49], "900 K": [0.048, 0.48, 4.8, 46]}}, "fermi_level_above_the_conduction_band_bottom_eV": {"300 K": [-0.12, -0.06, 0.01, 0.13], "600 K": [-0.29, -0.17, -0.05, 0.11], "900 K": [-0.49, -0.31, -0.13, 0.09]}, "conductivity_mass_in_electron_masses": {"300 K": [0.67, 0.67, 0.68, 0.85], "600 K": [0.79, 0.79, 0.8, 0.93], "900 K": [0.9, 0.9, 0.92, 1.0]}, "seebeck_mass_in_electron_masses": {"300 K": [2.4, 2.4, 2.4, 2.4], "600 K": [2.3, 2.3, 2.3, 2.2], "900 K": [2.2, 2.2, 2.2, 2.0]}, "highest_power_factor_over_relaxation_time_1e10_W_per_m_K2_s": {"300 K": 22, "600 K": 47, "900 K": 64}, "doping_at_that_power_factor_per_cm3": {"300 K": 3e+20, "600 K": 5e+20, "900 K": 7e+20}, "seebeck_coefficient_at_that_power_factor_microvolt_per_K": {"300 K": -147, "600 K": -166, "900 K": -175}, "gap_of_these_bands_eV": 2.04}, "structure": {"cell": {"a": 7.413, "b": 14.144, "c": 6.171}, "sites": [["Cs", "8j", 0.1624, 0.351, 0], ["Si", "4a", 0, 0, 0.25], ["P", "8j", 0.153, 0.0874, 0]], "relaxed_in": "r²SCAN+rVV10", "starting_structure": "a measured one from the Crystallography Open Database"}, "ground_state": {"method": "r²SCAN+rVV10", "program": "dft", "energy_above_hull_meV_per_atom": 0, "magnetic_order": "none"}, "notes_on_the_results": {"notes": ["The bands are r²SCAN's, corrected by a fit to HSE06's own levels at 54 k-points. Near the edges the fit misses a point that is left out of it by about 3 meV, on average.", "The bands have a gap of 2.04 eV, against a gap of 1.62 eV in r²SCAN with spin–orbit coupling.", "Within 0.3 eV of their bottom, the conduction bands have minima at a point near k = (0.36, 0, 0.36) (4 valleys) and at a point near k = (0, 0.01, 0.46) (2 valleys). Here k is in the reciprocal axes of the conventional cell. Valleys with a barrier of under 15 meV between them count as one."]}, "run_times": {"this_property": ["r²SCAN single point, 2 runs (10 atoms): 7 s (32 k-points) and 10 s (135 k-points) on 4 vCPUs (AMD EPYC).", "r²SCAN single point with band energies, 3 runs (10 atoms, 32 k-points): from 10 s (bands at 23 k-points) to 19 s (bands at 49 k-points) on 4 vCPUs (AMD EPYC), summing to 43 s.", "r²SCAN+SOC single point with band energies, 6 runs (10 atoms, 32 k-points): from 7 s (bands at 5 k-points) to 45 s (bands at 162 k-points) on 16 vCPUs (AMD EPYC), summing to 2.1 min.", "Gaussian-process model of a hybrid's correction to the bands, 3 runs: 1 to 2 s each on 4 vCPUs (AMD EPYC), summing to 5 s.", "HSE06+SOC single point with band energies, 2 runs (10 atoms, 16 k-points, light settings): 78 s (bands at 20 k-points) and 1.9 min (bands at 28 k-points) on 16 vCPUs.", "BoltzTraP2, band interpolation and Boltzmann transport (10 atoms, 9 bands, 339 irreducible k-points): 6 s on 4 vCPUs (AMD EPYC).", "BoltzTraP2, band interpolation and search for valleys (10 atoms, 9 bands, 339 irreducible k-points): 3 s on 4 vCPUs (AMD EPYC).", "Together these used 91 vCPU-minutes."]}}